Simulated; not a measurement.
{"material": "amorphous SiO₂/largely crystalline HfO₂ with an oxide layer of 75% Zr and 25% Ca", "family": "dipole layers between amorphous silica and largely crystalline hafnia", "design": {"dopant": "Zr", "codopant": "Ca", "share": 25}, "added_cations_1e14_per_cm2": {"Ca": 1.81, "Zr": 5.44}, "method": "Learned potentials made this structure. NEP89 quenched the two films, and PET-MAD relaxed them, and then, with every mass set to 25 u, melted the middle of the stack at 5000 K, held it at 3200 K for 4.5 ps, cooled it to 1400 K in 9 ps and then to 100 K, and relaxed it. r²SCAN at 500 eV (PAW, Γ point, dipole correction) then relaxed it for up to 12 steps, towards 0.12 eV/Å. Atoms tagged 0 stayed where the potentials put them, and those tagged 2 moved as one body. The undoped stacks' and crystalline oxides' values were calculated beforehand in the DFT code, with the same PAW files. A threshold shift is the vacuum step of a blank, which is the same stack with a layer of HfO₂, less this stack's.", "check_against_measurements": "This method missed its check: for six elements, differences between mean shifts were 0.32 V off, where 0.25 was allowed and predicting no change gives 0.44. That supports a large change's direction, and not its size. The other quantities are unchecked. No measured shift was compared for Ca. No measured shift was compared for Zr.", "limits": "There is no silicon channel, gate metal or fixed charge, and the layer was put at the interface by hand. The potentials have no explicit long-range electrostatics. PET-MAD's energies favour large dipoles more than r²SCAN's do, so it probably exaggerates differences between layers. The slab's free faces can set its gap. The melt's height is fixed by an assumed volume for each oxide, which the added thickness mostly repeats.", "note": "This is one small glass. Its step scatters from glass to glass by 0.6 to 1.2 V, depending on the layer, so only the mean of many is a prediction. A state's shares are as the DFT code divides it among the atoms, and another division would give other shares.", "zero_of_the_shifts": "The blank only adds HfO₂ to HfO₂, which should shift nothing, yet its vacuum step lies 0.26 ± 0.05 V from that of the stack with no layer, for an unknown cause. So the zero of these shifts is unsure by about that much, and those from the blank were mostly more negative than the measured ones.", "threshold_shift_of_all_cells_V": {"mean": -0.308, "standard_error": 0.065, "cells": 126, "mean_from_the_stack_with_no_layer": -0.053}, "r2SCAN": {"vacuum_step_hafnia_less_silica_eV": -2.016, "slab_gap_eV": 3.59, "highest_filled_state_shares": {"O": 0.94, "Si": 0.05, "Hf": 0.0, "Zr": 0.0, "Ca": 0.01}, "lowest_empty_state_shares": {"O": 0.34, "Si": 0.0, "Hf": 0.21, "Zr": 0.45, "Ca": 0.0}, "threshold_shift_V": 1.469, "largest_force_left_eV_per_angstrom": 0.056, "dopants": {"Ca": {"effective_coordination_number": 3.52, "oxygen_bond_angstrom": 2.281, "share_of_its_oxygens_on_Si": 0.5, "share_of_its_oxygens_on_Hf": 0.38}, "Zr": {"effective_coordination_number": 5.47, "oxygen_bond_angstrom": 2.091, "share_of_its_oxygens_on_Si": 0.22, "share_of_its_oxygens_on_Hf": 0.74}}, "Si_O_Si_bridges": 42, "oxygens_on_one_Si": 12, "O_O_bonds": 0}, "structure_from_the_learned_potentials": {"cell_angstrom": [10.5, 10.5, 29.0], "elements": "O O Si Si O O O O O Si O O O Si Si Si O O Si O Si O O Si O Si O Si O O O O O O O Si Si O Si O Si Si Si O O O Si Si O Si O O O O Si O O Si O O O O O O Si O O O O O Si O Hf O O O O Hf Hf Hf O O O O O Hf O Hf O Hf O O O O Hf Hf O O Hf O O O Hf Hf Hf O O O O Hf O O Hf O O Hf Hf O O O O O O O O Hf O Hf O O O O Hf O O O Hf Hf O Hf O O Hf O O Zr O O O O O O Ca Ca Zr Zr O Zr O O Zr O O O O Zr", "tags": "0101110001010011111010110011101101100000001000010100000110111011010100112212122211112121211122221212111212221122211211221221111211121221222112121111111111111111111111", "positions_angstrom": [[4.548, 9.423, 6.208], [9.739, 3.698, 9.24], [1.286, 8.733, 8.817], [0.827, 3.658, 11.322], [5.768, 0.337, 15.643], [3.161, 1.148, 10.314], [8.358, 1.677, 8.378], [8.595, 7.397, 7.671], [8.01, 4.345, 7.483], [4.739, 6.735, 10.147], [7.079, 8.586, 5.718], [0.948, 2.109, 10.92], [4.397, 6.359, 8.595], [4.321, 5.8, 7.098], [3.977, 6.568, 15.454], [7.225, 0.04, 15.014], [8.792, 8.546, 10.113], [8.374, 4.371, 15.246], [8.921, 4.463, 10.41], [0.946, 1.65, 8.36], [9.309, 7.394, 9.173], [2.76, 8.645, 8.129], [5.882, 1.212, 9.604], [6.012, 4.103, 11.135], [8.089, 6.135, 5.492], [7.242, 4.876, 6.138], [7.151, 9.031, 14.269], [4.421, 1.931, 9.676], [2.724, 7.289, 14.685], [6.336, 0.711, 5.236], [5.358, 8.144, 10.433], [3.4, 6.396, 11.046], [6.229, 2.314, 7.275], [4.329, 5.203, 14.613], [1.981, 4.274, 12.466], [0.662, 1.818, 6.749], [0.393, 9.435, 6.142], [3.767, 2.085, 8.21], [6.037, 2.273, 5.678], [2.039, 2.406, 6.173], [8.977, 3.139, 7.947], [6.831, 1.205, 8.276], [1.586, 1.056, 9.798], [0.237, 0.528, 5.843], [6.647, 10.227, 7.655], [4.456, 2.57, 5.537], [3.451, 2.866, 6.792], [6.867, 7.598, 14.998], [1.895, 8.942, 5.7], [2.053, 5.761, 11.555], [9.952, 2.892, 6.664], [6.951, 3.549, 5.166], [3.434, 4.455, 7.074], [9.718, 8.455, 5.549], [8.378, 7.651, 6.084], [4.753, 3.326, 10.448], [1.293, 4.929, 10.362], [3.227, 8.516, 6.555], [7.893, 1.177, 14.162], [9.803, 4.07, 11.751], [3.578, 1.993, 14.38], [3.613, 6.975, 6.228], [1.752, 9.342, 13.471], [5.842, 5.683, 10.814], [6.135, 9.835, 6.157], [8.837, 6.031, 10.049], [0.512, 7.299, 8.993], [7.024, 6.433, 13.895], [0.296, 9.447, 7.755], [5.799, 5.492, 6.532], [1.433, 7.804, 13.815], [1.321, 9.941, 9.951], [1.464, 0.134, 22.304], [5.298, 8.888, 21.825], [8.914, 1.968, 17.963], [0.095, 0.137, 23.777], [1.154, 7.271, 20.056], [9.301, 1.883, 23.405], [1.463, 7.134, 22.303], [9.301, 8.882, 23.407], [3.962, 3.788, 19.652], [3.474, 8.862, 18.212], [6.418, 8.86, 18.276], [0.776, 4.73, 15.295], [5.344, 7.136, 23.783], [9.989, 8.929, 16.382], [8.155, 0.133, 23.833], [5.15, 5.418, 19.759], [2.575, 1.884, 22.021], [10.359, 5.375, 19.662], [6.454, 0.177, 20.148], [3.809, 1.805, 18.165], [0.096, 7.136, 23.778], [8.155, 3.634, 23.831], [4.048, 8.882, 23.408], [6.712, 7.134, 22.309], [6.482, 3.579, 20.128], [0.048, 5.389, 21.82], [2.172, 7.25, 18.162], [7.823, 1.884, 22.021], [0.932, 9.24, 18.008], [1.022, 2.251, 14.254], [7.667, 7.153, 18.443], [1.463, 3.634, 22.304], [4.942, 8.794, 19.667], [8.155, 7.133, 23.834], [5.344, 0.135, 23.782], [7.824, 5.385, 22.02], [3.933, 0.106, 19.954], [5.122, 1.819, 19.744], [7.826, 8.883, 22.021], [5.344, 3.635, 23.783], [4.047, 5.383, 23.409], [8.931, 8.859, 18.201], [1.144, 3.56, 20.195], [4.048, 1.882, 23.41], [7.682, 0.142, 18.399], [3.877, 6.923, 19.648], [0.049, 8.888, 21.821], [5.297, 5.388, 21.826], [8.034, 7.36, 16.19], [0.095, 3.635, 23.776], [2.903, 3.634, 23.831], [3.457, 6.309, 16.949], [5.905, 3.336, 15.972], [10.278, 1.915, 19.677], [6.427, 7.14, 20.173], [6.713, 0.133, 22.31], [9.129, 3.687, 19.85], [0.333, 7.121, 17.084], [9.12, 7.038, 19.86], [2.903, 0.133, 23.832], [6.457, 4.49, 14.476], [0.048, 1.888, 21.819], [2.577, 8.884, 22.017], [1.16, 0.115, 20.163], [9.3, 5.383, 23.406], [6.712, 3.634, 22.309], [5.297, 1.889, 21.825], [2.409, 3.498, 18.393], [10.494, 7.662, 14.659], [2.902, 7.133, 23.831], [10.296, 8.929, 19.749], [2.576, 5.384, 22.019], [6.102, 3.779, 12.706], [2.495, 0.146, 18.405], [0.278, 0.021, 15.585], [2.981, 3.482, 16.474], [2.915, 0.311, 16.328], [9.122, 0.195, 19.857], [1.29, 6.826, 12.499], [1.169, 1.894, 18.207], [9.494, 2.089, 15.334], [7.231, 7.914, 11.495], [2.394, 3.717, 14.576], [7.681, 3.611, 18.396], [6.48, 5.423, 18.209], [9.77, 5.76, 15.849], [9.062, 5.276, 17.862], [6.406, 1.825, 18.162], [4.585, 1.844, 16.169], [1.455, 5.266, 18.4], [5.349, 7.474, 15.578], [8.207, 10.254, 16.34], [7.469, 3.757, 10.498], [1.982, 0.505, 14.591]]}, "structure_after_r2SCAN": {"cell_angstrom": [10.5, 10.5, 29.0], "elements": "O O Si Si O O O O O Si O O O Si Si Si O O Si O Si O O Si O Si O Si O O O O O O O Si Si O Si O Si Si Si O O O Si Si O Si O O O O Si O O Si O O O O O O Si O O O O O Si O Hf O O O O Hf Hf Hf O O O O O Hf O Hf O Hf O O O O Hf Hf O O Hf O O O Hf Hf Hf O O O O Hf O O Hf O O Hf Hf O O O O O O O O Hf O Hf O O O O Hf O O O Hf Hf O Hf O O Hf O O Zr O O O O O O Ca Ca Zr Zr O Zr O O Zr O O O O Zr", "tags": "0101110001010011111010110011101101100000001000010100000110111011010100112212122211112121211122221212111212221122211211221221111211121221222112121111111111111111111111", "positions_angstrom": [[4.548, 9.423, 6.208], [9.717, 3.707, 9.243], [1.286, 8.733, 8.817], [0.759, 3.663, 11.158], [5.516, 0.268, 15.264], [3.147, 1.14, 10.314], [8.358, 1.677, 8.378], [8.595, 7.397, 7.671], [8.01, 4.345, 7.483], [4.695, 6.766, 10.14], [7.079, 8.586, 5.718], [0.909, 2.093, 10.884], [4.397, 6.359, 8.595], [4.321, 5.8, 7.098], [3.727, 6.534, 15.079], [6.983, -0.032, 14.667], [8.825, 8.605, 10.076], [8.102, 4.213, 15.193], [8.859, 4.51, 10.362], [0.946, 1.65, 8.36], [9.311, 7.425, 9.159], [2.76, 8.645, 8.129], [5.878, 1.215, 9.604], [5.946, 4.108, 11.066], [8.089, 6.135, 5.492], [7.242, 4.876, 6.138], [6.94, 8.946, 13.917], [4.408, 1.917, 9.666], [2.482, 7.17, 14.237], [6.336, 0.711, 5.236], [5.317, 8.172, 10.423], [3.289, 6.487, 10.96], [6.229, 2.314, 7.275], [4.147, 5.133, 14.345], [1.885, 4.349, 12.297], [0.662, 1.818, 6.749], [0.393, 9.435, 6.142], [3.767, 2.085, 8.21], [6.037, 2.273, 5.678], [2.039, 2.406, 6.173], [8.977, 3.139, 7.947], [6.831, 1.205, 8.276], [1.577, 1.041, 9.783], [0.237, 0.528, 5.843], [6.647, 10.227, 7.655], [4.456, 2.57, 5.537], [3.451, 2.866, 6.792], [6.637, 7.538, 14.702], [1.895, 8.942, 5.7], [1.93, 5.79, 11.32], [9.952, 2.892, 6.664], [6.951, 3.549, 5.166], [3.434, 4.455, 7.074], [9.718, 8.455, 5.549], [8.378, 7.651, 6.084], [4.697, 3.349, 10.367], [1.286, 4.86, 10.138], [3.227, 8.516, 6.555], [7.686, 1.087, 13.825], [9.772, 4.116, 11.678], [3.34, 1.947, 14.108], [3.613, 6.975, 6.228], [1.495, 9.299, 13.164], [5.729, 5.692, 10.862], [6.135, 9.835, 6.157], [8.807, 6.072, 10.016], [0.512, 7.299, 8.993], [6.901, 6.309, 13.696], [0.296, 9.447, 7.755], [5.799, 5.492, 6.532], [1.162, 7.757, 13.46], [1.313, 9.933, 9.954], [1.173, 0.043, 21.964], [5.008, 8.797, 21.485], [8.63, 1.873, 17.615], [-0.195, 0.046, 23.437], [0.886, 7.191, 19.728], [9.01, 1.792, 23.065], [1.172, 7.043, 21.963], [9.01, 8.791, 23.067], [3.689, 3.705, 19.342], [3.203, 8.784, 17.896], [6.146, 8.772, 17.945], [0.504, 4.664, 15.026], [5.053, 7.046, 23.443], [9.732, 8.863, 16.061], [7.865, 0.042, 23.493], [4.888, 5.327, 19.413], [2.285, 1.793, 21.681], [10.078, 5.299, 19.323], [6.18, 0.075, 19.818], [3.518, 1.723, 17.872], [-0.194, 7.045, 23.438], [7.865, 3.543, 23.492], [3.757, 8.791, 23.068], [6.422, 7.043, 21.97], [6.217, 3.491, 19.752], [-0.242, 5.298, 21.48], [1.902, 7.172, 17.831], [7.533, 1.793, 21.681], [0.672, 9.145, 17.668], [0.785, 2.212, 13.996], [7.415, 7.069, 18.134], [1.172, 3.543, 21.964], [4.672, 8.708, 19.328], [7.864, 7.042, 23.494], [5.053, 0.044, 23.442], [7.534, 5.294, 21.68], [3.665, 0.017, 19.633], [4.858, 1.732, 19.41], [7.536, 8.792, 21.681], [5.054, 3.544, 23.444], [3.757, 5.292, 23.07], [8.669, 8.78, 17.884], [0.853, 3.469, 19.862], [3.758, 1.791, 23.07], [7.409, 0.046, 18.074], [3.608, 6.817, 19.282], [-0.242, 8.797, 21.481], [5.007, 5.297, 21.486], [7.766, 7.328, 15.912], [-0.195, 3.544, 23.436], [2.612, 3.544, 23.492], [3.162, 6.307, 16.557], [5.654, 3.249, 15.803], [9.98, 1.843, 19.327], [6.152, 7.044, 19.84], [6.422, 0.042, 21.97], [8.845, 3.608, 19.461], [0.051, 7.032, 16.764], [8.853, 6.972, 19.564], [2.613, 0.042, 23.492], [6.218, 4.425, 14.332], [-0.242, 1.798, 21.479], [2.286, 8.793, 21.677], [0.889, 0.025, 19.828], [9.009, 5.292, 23.066], [6.421, 3.543, 21.97], [5.006, 1.798, 21.486], [2.132, 3.41, 18.096], [10.246, 7.613, 14.336], [2.612, 7.042, 23.491], [10.032, 8.85, 19.417], [2.285, 5.293, 21.679], [6.036, 3.632, 12.6], [2.223, 0.062, 18.092], [0.035, -0.05, 15.281], [2.774, 3.444, 16.209], [2.661, 0.243, 16.021], [8.848, 0.117, 19.526], [0.986, 6.833, 12.118], [0.885, 1.814, 17.868], [9.253, 1.998, 15.057], [7.214, 8.114, 11.436], [2.158, 3.666, 14.332], [7.395, 3.536, 17.971], [6.2, 5.361, 17.845], [9.501, 5.698, 15.542], [8.788, 5.261, 17.573], [6.112, 1.686, 17.816], [4.334, 1.744, 15.895], [1.2, 5.188, 18.086], [5.087, 7.46, 15.187], [7.936, 10.16, 16.006], [7.408, 3.819, 10.421], [1.737, 0.454, 14.279]]}, "run_times": ["melt and quench of 2 cells with the learned potential PET-MAD, 64 runs (166 atoms): 1,982 to 6,646 s each on 4 vCPUs (AMD EPYC, Intel Xeon).", "r²SCAN relaxation, 126 runs (166 atoms): 110 to 870 s each on 16 vCPUs (AMD EPYC, Intel Xeon).", "HSE06 single point, 4 runs (166 atoms): 451 to 991 s each on 16 vCPUs (AMD EPYC, Intel Xeon)."]}